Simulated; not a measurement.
{"formula": "InGa3O6", "space_group": "Cm", "property": "point defect", "of": {"defect": "interstitial H"}, "method": {"name": "HSE06 supercell at one k-point, with the atoms held where r²SCAN left them after a search in PBEsol, and corrected for its size", "program": "VASP 6.6.1, with our DFT code for the band gap and the permittivities, and pydefect 0.10.1 for the correction", "known_error": "Hydrogen's levels were 0.09 eV from measured ones on average in eight semiconductors, though in wide gaps it came out deep where a shallow state is also seen."}, "notes": ["Charges from +1 to −1 were calculated, in a supercell of 90 atoms whose images lie 9.5 Å apart. There, at one mean-value k-point, away from Γ, VASP relaxed eleven defect structures with PBEsol, and then, with r²SCAN, the best at each charge that the defect held. A relaxation stops, often at its first step in the second functional, once it is predicted to gain under 4 meV more in the first or 8 meV in the second, and that gain is counted. One that runs out of steps may have up to 50 meV left. The size correction (after Kumagai and Oba) uses a static permittivity of 10.1 to 19.0 by axis.", "Only its likeliest places were calculated, so a lower one may have been missed. Only the nearest neighbours are listed, so longer bonds may be left out.", "The remaining notes are on the crystal's structure and ground state.", "The gap of an oxide of Zn, Cd, In or tetravalent Sn in r²SCAN is often half the real one."], "caution": "Some of these results are doubtful; see the notes after them.", "values": {"host_band_gap_eV": 3.35, "stable_charges": [1, 0], "transition_levels": [{"charges": "+1/0", "above_valence_band_eV": 3.33, "below_conduction_band_eV": 0.02, "kind": "shallow donor"}]}, "structure": {"cell": {"a": 11.506, "b": 3.174, "c": 6.763, "beta": 109.02}, "sites": [["In", "2a", 0, 0, 0], ["Ga", "2a", 0.2506, 0, 0.656], ["Ga", "2a", 0.4943, 0, 0.5226], ["Ga", "2a", 0.7876, 0, 0.2452], ["O", "2a", 0.3602, 0, 0.9164], ["O", "2a", 0.3065, 0, 0.4133], ["O", "2a", 0.6669, 0, 0.5822], ["O", "2a", 0.6329, 0, 0.074], ["O", "2a", 0.9572, 0, 0.291], ["O", "2a", 0.9924, 0, 0.6826]], "relaxed_in": "r²SCAN", "starting_structure": "a calculated one from the Alexandria database"}, "ground_state": {"method": "r²SCAN", "program": "our DFT code", "energy_above_hull_meV_per_atom": 96, "magnetic_order": "none"}, "notes_on_the_results": {"notes": ["The perfect crystal gains by a distortion that a defect or a carrier set off in another calculation, so it is probably unstable at 0 K, and these numbers are for the undistorted form.", "VASP then ran HSE06 on two of the defect's structures and on the perfect cell, with the atoms held. Those are the states that were stable in r²SCAN or might become so, and the hybrid hasn't tested any other charge. The valence-band top is the perfect cell's highest level, moved by r²SCAN's step from its k-point to the true top, and the gap of 3.3 eV is HSE06's by our DFT code.", "As the Fermi level rises through the gap, the defect's charge goes from +1 to 0. (+1/0) is shallow: no deeper state of its electron was found, and a hydrogen-like model with a calculated band mass of 0.25 free-electron masses binds it by roughly 0.019 eV. No negative state was found to be stable in the gap.", "Counting from the valence-band top, the study from r²SCAN's energies, in the same gap, has (+1/0) shallow, about 0.019 eV from the conduction-band bottom by a hydrogen-like model.", "At a charge of +1, it has 1 O at 1.01 Å.", "In HSE06 some of the charge is in a band at a charge of 0, so that state is left out.", "These further numbers aren't settled. A state at a charge of 0 isn't counted, since some of the charge is in a band. If it is counted, then by HSE06's own states, at +1 and 0, (+1/0) lies 1.00 eV inside the conduction band. The energy of so spread an electron depends on the cell. At its one k-point, the perfect crystal's lowest empty level lies 0.80 eV above the conduction-band bottom, and the electron gains up to 0.12 eV by exchange with itself.", "A shallow level's depth isn't the hybrid's own, since the model takes its mass and permittivity from the study in r²SCAN. HSE06 often makes so wide a gap too narrow, by a few tenths of an eV or, in the widest, by over 2 eV, so levels may lie further from one edge or both than is given, and one just inside the true gap may be missed.", "The remaining notes are on the crystal's structure and ground state.", "The crystal's relaxation moved far from the starting structure."]}, "run_times": {"this_property": ["Our DFT code, r²SCAN single point (10 atoms, 96 k-points): 8 s on 4 vCPUs (AMD EPYC).", "Our DFT code, HSE06 single point with band energies (10 atoms, 96 k-points, bands at 3 k-points): 15 min on 16 vCPUs (AMD EPYC).", "Our DFT code, r²SCAN single point with band energies (10 atoms, 225 k-points, bands at 4 k-points): 11 s on 4 vCPUs (AMD EPYC).", "Our DFT code, r²SCAN DFPT Γ-point phonons, permittivity and Born charges with their ground state (10 atoms, 135 k-points, further k-points of its own for the field's response): 41 s on 16 vCPUs (AMD EPYC).", "pydefect, finite-size charge corrections, 12 runs: 2 to 3 s each on 4 vCPUs, summing to 28 s.", "Its runs, timed or not, include those on the perfect crystal, and the semilocal search for the defect's structures."]}}